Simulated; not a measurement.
{"formula": "Tl2Sr3O6", "space_group": "Pbam", "property": "electric field gradients and quadrupole couplings", "method": {"name": "r²SCAN", "program": "dft", "known_error": "In our tests on 74 crystals, 83 quadrupole couplings of various elements lay typically 10% from the measured ones, and within 25% four times in five, though small ones can be far off."}, "notes": ["The gradients are for atoms at rest. Vzz is the tensor's principal value of largest size. A coupling is the size of eQVzz/h, for the isotope's tabulated quadrupole moment Q (Stone, IAEA, INDC(NDS)-0833, 2021). A site's number counts its element's sites in the structure's order.", "Spin–orbit coupling is left out, which can move the gradients at and beside Tl. In our tests it moved some heavy elements' by next to nothing, and Bi's in Bi₂Se₃ by over half.", "We haven't compared a gradient at Tl1 and Tl2 with measurement, so the known error doesn't cover it.", "The remaining notes are on the crystal's structure and ground state.", "The gap in r²SCAN is typically 20 to 30% too narrow, by our tests."], "caution": "Some of these results are doubtful; see the notes after them.", "values": {"sites": {"Tl1": {"Vzz_1e21_V_per_m2": 11.2, "asymmetry": 0.32}, "Tl2": {"Vzz_1e21_V_per_m2": -54.1, "asymmetry": 0.07}, "Sr1": {"Vzz_1e21_V_per_m2": 5.47, "asymmetry": 0.92, "isotope": "87Sr", "quadrupole_coupling_size_MHz": 40.4, "highest_NQR_line_MHz": 6.24}, "Sr2": {"Vzz_1e21_V_per_m2": -4.78, "asymmetry": 0.49, "isotope": "87Sr", "quadrupole_coupling_size_MHz": 35.2, "highest_NQR_line_MHz": 5.75}, "Sr3": {"Vzz_1e21_V_per_m2": 4.8, "asymmetry": 0.93, "isotope": "87Sr", "quadrupole_coupling_size_MHz": 35.4, "highest_NQR_line_MHz": 5.46}, "O1": {"Vzz_1e21_V_per_m2": 8.15, "asymmetry": 0.1, "Vzz_axis": "towards a neighbouring Tl", "isotope": "17O", "quadrupole_coupling_size_MHz": 5.05, "highest_NQR_line_MHz": 1.51}, "O2": {"Vzz_1e21_V_per_m2": -7.31, "asymmetry": 0.14, "Vzz_axis": "at 89° to its shortest bond (to Tl)", "isotope": "17O", "quadrupole_coupling_size_MHz": 4.52, "highest_NQR_line_MHz": 1.35}, "O3": {"Vzz_1e21_V_per_m2": 12.5, "asymmetry": 0.04, "Vzz_axis": "towards a neighbouring Tl", "isotope": "17O", "quadrupole_coupling_size_MHz": 7.77, "highest_NQR_line_MHz": 2.33}, "O4": {"Vzz_1e21_V_per_m2": 8.39, "asymmetry": 0.01, "Vzz_axis": "towards a neighbouring Tl", "isotope": "17O", "quadrupole_coupling_size_MHz": 5.2, "highest_NQR_line_MHz": 1.56}, "O5": {"Vzz_1e21_V_per_m2": 13.1, "asymmetry": 0.04, "Vzz_axis": "towards a neighbouring Tl", "isotope": "17O", "quadrupole_coupling_size_MHz": 8.11, "highest_NQR_line_MHz": 2.43}, "O6": {"Vzz_1e21_V_per_m2": -7.68, "asymmetry": 0.77, "Vzz_axis": "at 89° to its shortest bond (to Tl)", "isotope": "17O", "quadrupole_coupling_size_MHz": 4.76, "highest_NQR_line_MHz": 1.31}, "O7": {"Vzz_1e21_V_per_m2": -8.72, "asymmetry": 0.12, "Vzz_axis": "towards a neighbouring Sr", "isotope": "17O", "quadrupole_coupling_size_MHz": 5.4, "highest_NQR_line_MHz": 1.61}}}, "structure": {"cell": {"a": 11.902, "b": 16.974, "c": 3.487}, "sites": [["Tl", "4g", 0.0915, 0.1458, 0], ["Tl", "4g", 0.1321, 0.5417, 0], ["Sr", "4h", 0.0948, 0.3524, 0.5], ["Sr", "4h", 0.1335, 0.9574, 0.5], ["Sr", "4h", 0.1754, 0.7259, 0.5], ["O", "2a", 0, 0, 0], ["O", "2d", 0, 0.5, 0.5], ["O", "4g", 0.0628, 0.6533, 0], ["O", "4g", 0.1846, 0.2601, 0], ["O", "4g", 0.2122, 0.4337, 0], ["O", "4h", 0.0254, 0.8295, 0.5], ["O", "4h", 0.2123, 0.0957, 0.5]], "relaxed_in": "r²SCAN", "starting_structure": "a calculated one from the Materials Project"}, "ground_state": {"method": "r²SCAN", "program": "dft", "energy_above_hull_meV_per_atom": 5, "magnetic_order": "none"}, "notes_on_the_results": {"notes": ["By Löwdin's projections, O3's p orbital along the axis of Vzz holds 1.45 electrons, and the two across it 1.75 each on average; O5's p orbital along the axis of Vzz holds 1.44 electrons, and the two across it 1.75 each on average; O7's p orbital along the axis of Vzz holds 1.78 electrons, and the two across it 1.57 each on average. These counts move charge from anions to cations, so they compare only between sites with like neighbours, and to about 0.03 electron. In our tests such counts followed large changes of a gradient, but not always those of about 10%.", "Where the asymmetry is near 1, Vzz's sign and axis say little."]}, "run_times": {"this_property": ["r²SCAN single point with electric field gradients (44 atoms, 72 k-points): 28 s on 16 vCPUs (AMD EPYC).", "r²SCAN single point (44 atoms, 72 k-points): 37 s on 16 vCPUs (AMD EPYC).", "Together these used 17 vCPU-minutes."]}}